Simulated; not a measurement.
{"formula": "ZrO2", "space_group": "Pca2_1", "property": "point defect", "of": {"defect": "Sb on Zr's site"}, "method": {"name": "r²SCAN supercell at one k-point, searched from several starting structures in PBEsol, corrected for its size, and set against HSE06's band edges, with the energies of the states that are stable or nearly so from a larger supercell of 192 atoms", "program": "VASP 6.6.1, with our DFT code for the band edges and the permittivity, and pydefect 0.10.1 for the correction", "known_error": "Twenty donors' levels were 0.15 eV from measured ones on average, but the seven deeper than 0.1 eV were 0.4 off and the worst 1.4; formation energies were 0.5 eV off for Schottky and Frenkel pairs, nearly all in halides, and a like calculation of neutral oxygen vacancies was 0.8 eV off; those tests had no larger supercell."}, "notes": ["Charges from +1 to −1 were calculated, in a supercell of 96 atoms whose images lie 10.6 Å apart. There, at one mean-value k-point, away from Γ, VASP relaxed 21 defect structures with PBEsol, and then, with r²SCAN, the best at each charge that the defect held. A relaxation stops, often at its first step in the second functional, once it is predicted to gain under 4 meV more in the first or 8 meV in the second, and that gain is counted. One that runs out of steps may have up to 50 meV left. The size correction (after Kumagai and Oba) uses a static permittivity of 22 to 28 by axis.", "The remaining notes are on the crystal's structure and ground state.", "The gap in r²SCAN is typically 20 to 30% too narrow, by our tests."], "caution": "Some of these results are doubtful; see the notes after them.", "structure": {"cell": {"a": 5.287, "b": 5.073, "c": 5.098}, "sites": [["Zr", "4a", 0.0306, 0.2336, 0], ["O", "4a", 0.1342, 0.4323, 0.3582], ["O", "4a", 0.2294, 0.9637, 0.7512]], "relaxed_in": "r²SCAN", "starting_structure": "a calculated one from the Materials Project"}, "values": {"host_band_gap_eV": 5.5, "stable_charges": [1, -1], "transition_levels": [{"charges": "+1/-1", "above_valence_band_eV": 3.2, "below_conduction_band_eV": 2.29}], "formation_energy_with_fermi_level_at_valence_band_top_eV": {"+1": -2.2, "0": 1.27, "-1": 4.2}, "formation_energy_with_fermi_level_in_mid_gap_eV": 0.54, "growth_for_these_energies": {"favours_the_defect": "most", "chemical_potentials_from_elements_at_0_K_eV": {"Sb": -0.57, "Zr": -7.25}, "in_equilibrium_with": ["solid SbO₂ from the Materials Project"]}, "capture_of_a_carrier": {"charge_before": -1, "captures": "hole", "zero_phonon_line_eV": 2.93, "relaxation_energy_eV": 0.96, "mean_phonon_energy_meV": 63, "huang_rhys_factor": 15.1, "classical_barrier_to_nonradiative_capture_eV": 1.01, "emission_peak_if_radiative_eV": 1.97, "emission_width_at_300_K_eV": 0.63}}, "ground_state": {"method": "r²SCAN", "program": "our DFT code", "energy_above_hull_meV_per_atom": 17, "magnetic_order": "none"}, "notes_on_the_results": {"notes": ["Aligned by the mean electrostatic potential, HSE06's valence-band top lies 0.73 eV below r²SCAN's, and its conduction-band bottom 0.38 eV above r²SCAN's, whose gap is 4.39 eV with the supercell's settings. Unless it is said below, a deep level stays put while those edges move, so its depth changes by that edge's shift.", "With r²SCAN, VASP also relaxed the states that are stable or nearly so in a larger supercell, of 192 atoms whose images lie 14.4 Å apart, and corrected them likewise. That changed their energies by 0.00 eV at +1, −0.01 eV at 0 and −0.03 eV at −1. The results include those changes, while the structures, the relaxation that follows a capture and any other state's energy are the first cell's. Counting from the valence-band top, the first cell alone gave (+1/−1) at 3.22 eV.", "The level (+1/−1) takes more than one electron at once (negative U), and there the charge 0 lies 0.27 eV higher.", "At a charge of +1, it has 6 O at 1.96 to 2.12 Å, where Zr had 7 O at 2.04 to 2.27 Å (of which 1 O is now 2.49 Å away). At a charge of −1, it has 6 O at 2.09 to 2.52 Å, where Zr had 7 O at 2.04 to 2.27 Å (of which 1 O is now 2.59 Å away).", "At a charge of −1 the defect can capture a hole from the valence-band top, which frees 2.93 eV. The atoms then move, by 1.8 amu^½ Å in mass-weighted distance, and give 0.96 eV to phonons, so the emission peaks at 1.97 eV. Of that relaxation, 0.29 eV is the correction for the cell's size, mostly for the ions' polarisation beyond it. The motion and its forces are only those within the cell. By the forces that set off that motion, the phonons' mean energy is 63 meV, and so the Huang–Rhys factor is 15. That makes the band 0.58 eV wide at half its height in the cold, and 0.63 eV at 300 K. The two states' parabolas cross 1.0 eV up, which is the classical barrier to capture without light. Any error in HSE06's gap passes into these energies. This capture is at the level (0/−1), 2.93 eV above the valence-band top and 2.56 eV below the conduction-band bottom. That isn't among the levels above, since the state at a charge of 0 misses being stable by 0.27 eV where it comes nearest. In that state, with one unpaired electron and 34% of the atoms' spin on one Sb, it has 6 O at 2.05 to 2.30 Å, where Zr had 7 O at 2.04 to 2.27 Å (of which 1 O is now 2.52 Å away). Stiff modes rule the phonons' mean energy, so the Huang–Rhys factor is a lower bound. The hole is taken from its band's edge, though by this method it first traps itself in this crystal, by 0.52 eV, which would lower the zero-phonon line by as much. In our tests in GaN, this method's emission peaks were 0.15 to 0.9 eV too low.", "O₂ is taken as no richer than at 1000 K and 1 bar, and all else is at 0 K. With the Fermi level less than 2.20 eV above the valence-band top, or less than 1.29 eV below the conduction-band bottom, its energy is below zero, so it would form until it had pushed the Fermi level back.", "Only the nearest neighbours are listed, so longer bonds may be left out. HSE06 often makes so wide a gap too narrow, by a few tenths of an eV or, in the widest, by over 2 eV, so levels may lie further from one edge or both than is given, and one just inside the true gap may be missed. The edges' error also passes into the formation energies of charged states, and of those with a shallow or localised carrier.", "The functionals r²SCAN and HSE06 agree that this defect can turn positive (a donor level) or negative (an acceptor level), and that it is stable at a charge of +1 and −1. A level counts here however deep it is, and needn't dope the crystal. The one level that can be compared is (+1/−1): r²SCAN and HSE06 put it 58% and 59% of the way up their gaps, and differ by 1% of the gap. These results aren't independent: the hybrid starts from r²SCAN's structures and spins and tries no other charge, and r²SCAN takes HSE06's band edges. The defect wasn't calculated in DD-RSH-CAM.", "Across a series of dopants on Zr's site in this crystal, r²SCAN, HSE06 and DD-RSH-CAM agree on the trend of the levels that all three give as values. Among 12 dopants, 24 pairs of those levels have the same charges and lie at least 5% of the gap apart in some functional, and all three put 24 of these pairs in the same order. That leaves out any level that one of them doesn't settle, on which they may agree less. On whether a dopant can turn positive, negative, both or neither anywhere in the gap, they agree for 9 of the 10 whose stable charges all three give.", "The remaining notes are on the crystal's structure and ground state.", "The crystal lies 17 meV per atom above another structure of this formula, a measured one (COD 2300296) in space group P2_1/c."]}, "run_times": {"this_property": ["Our DFT code, r²SCAN single point (12 atoms, 72 k-points): 4 s on 4 vCPUs (AMD EPYC).", "Our DFT code, HSE06 single point with band energies (12 atoms, 36 k-points, bands at 8 k-points): 55 s on 16 vCPUs (Intel Xeon).", "Our DFT code, r²SCAN single point with band energies (12 atoms, 128 k-points, bands at 4 k-points): 6 s on 4 vCPUs (AMD EPYC).", "Our DFT code, r²SCAN DFPT Γ-point phonons, permittivity and Born charges with their ground state (12 atoms, 72 k-points, further k-points of its own for the field's response): 13 s on 16 vCPUs (AMD EPYC).", "pydefect, finite-size charge corrections, 23 runs: 2 to 3 s each on 4 vCPUs (AMD EPYC), summing to 51 s.", "Its runs, timed or not, include those on the perfect crystal, and any on an element, but not those behind its hull of competing phases."]}}